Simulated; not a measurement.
{"series": "C as an interstitial at the grain boundaries of Al3Sc (L12)", "what_changes": "the boundary", "about": "These values are gathered from the members' own records, and the series may have further members that aren't given here. A pair of members is compared in the methods that have both. The methods disagree on it if two put it in opposite orders, each by more than any stated margin, and it's otherwise too close to tell if one is within that margin. Signs are counted likewise. A percentage is null where the mean size is within the margin. Agreement between methods doesn't show that they're right.", "quantities": [{"quantity": "segregation energy, in eV: the guest's lowest form at the boundary less its lowest in the bulk, so negative where it's bound", "methods_and_checks": ["r²SCAN relaxations, from a learned potential's search, with the other methods as single points on those structures, scaled to their own lattices. They're at 0 K, with one guest in a small periodic cell. A guest is kept to its named sort of site, in the bulk too, though it may prefer another. In our tests on 6 cases in conducting compounds, twice the area moved the lowest segregation energy by 0.03 eV on average (3% of the mean size, and at most 0.05 eV), and the change in the work of separation by 0.02 eV on average (2% of the mean size, and at most 0.03 eV). Harder searches on other potentials found a form over 0.05 eV lower, in the bulk or at the boundary, in 1 of 20 random cases, and on the faces in 1 of 20. The wider cells were of NiAl, RuAl and TiN, the searches were in those, ZrN and TaN, and neither had a silicide or an antisite. An added guest in a conducting compound has many forms. Too few measurements could be compared to pass or fail our segregation energies in conducting compounds. Against the only one, a loosely measured free energy in NiAl, r²SCAN bound the guest too strongly, by 438% of the measured size."], "members": [{"member": "Σ11 (113)[1-10] symmetric tilt boundary", "r²SCAN": -0.43, "PBEsol": -0.41, "RPBE": -0.37}, {"member": "Σ5 (210)[001] symmetric tilt boundary", "r²SCAN": -0.41, "PBEsol": -0.37, "RPBE": -0.34}, {"member": "Σ3 (112)[1-10] symmetric tilt boundary", "r²SCAN": -0.79, "PBEsol": -0.71, "RPBE": -0.68}, {"member": "Σ5 (310)[001] symmetric tilt boundary", "r²SCAN": -0.86, "PBEsol": -0.82, "RPBE": -0.75}], "agreement": {"margin": 0.05, "all methods": {"on_each_member's_sign": {"agree": 4, "disagree": 0}, "on_each_pair's_order": {"agree": 5, "disagree": 0, "too_close_to_tell": 1}}, "PBEsol against r²SCAN": {"on_each_member's_sign": {"agree": 4, "disagree": 0}, "on_each_pair's_order": {"agree": 5, "disagree": 0, "too_close_to_tell": 1}, "mean_difference": 0.045, "mean_absolute_difference_as_percent_of_the_mean_size": 7.2, "mean_absolute_difference_in_changes_between_members_as_percent_of_their_mean_size": 10.5}, "RPBE against r²SCAN": {"on_each_member's_sign": {"agree": 4, "disagree": 0}, "on_each_pair's_order": {"agree": 5, "disagree": 0, "too_close_to_tell": 1}, "mean_difference": 0.0875, "mean_absolute_difference_as_percent_of_the_mean_size": 14.1, "mean_absolute_difference_in_changes_between_members_as_percent_of_their_mean_size": 11.1}}}, {"quantity": "change in the ideal work of separation, in eV for each guest, when the boundary is parted into two free faces, with the guest in its lowest form on or just under either face", "methods_and_checks": ["r²SCAN relaxations, from a learned potential's search, with the other methods as single points on those structures, scaled to their own lattices. They're at 0 K, with one guest in a small periodic cell. A guest is kept to its named sort of site, in the bulk too, though it may prefer another. In our tests on 6 cases in conducting compounds, twice the area moved the lowest segregation energy by 0.03 eV on average (3% of the mean size, and at most 0.05 eV), and the change in the work of separation by 0.02 eV on average (2% of the mean size, and at most 0.03 eV). Harder searches on other potentials found a form over 0.05 eV lower, in the bulk or at the boundary, in 1 of 20 random cases, and on the faces in 1 of 20. The wider cells were of NiAl, RuAl and TiN, the searches were in those, ZrN and TaN, and neither had a silicide or an antisite. An added guest in a conducting compound has many forms. Too few measurements could be compared to pass or fail our changes to cohesion in conducting compounds. r²SCAN had the right sign for 0 of 2 guests that mechanical tests find to strengthen NiAl's boundaries, or for 2 of 2 with the guest left where the cut finds it. No other compound was checked."], "members": [{"member": "Σ11 (113)[1-10] symmetric tilt boundary", "r²SCAN": -0.32, "PBEsol": -0.28, "RPBE": -0.27}, {"member": "Σ5 (210)[001] symmetric tilt boundary", "r²SCAN": -0.58, "PBEsol": -0.51, "RPBE": -0.58}, {"member": "Σ3 (112)[1-10] symmetric tilt boundary", "note": "In r²SCAN, on the faces, the cell without the guest is magnetic, which may be an artefact. ", "r²SCAN": -0.28, "PBEsol": -0.32, "RPBE": -0.26}, {"member": "Σ5 (310)[001] symmetric tilt boundary", "r²SCAN": -0.16, "PBEsol": -0.11, "RPBE": -0.2}], "agreement": {"margin": 0.05, "all methods": {"on_each_member's_sign": {"agree": 4, "disagree": 0}, "on_each_pair's_order": {"agree": 5, "disagree": 0, "too_close_to_tell": 1}}, "PBEsol against r²SCAN": {"on_each_member's_sign": {"agree": 4, "disagree": 0}, "on_each_pair's_order": {"agree": 5, "disagree": 0, "too_close_to_tell": 1}, "mean_difference": 0.03, "mean_absolute_difference_as_percent_of_the_mean_size": 14.9, "mean_absolute_difference_in_changes_between_members_as_percent_of_their_mean_size": 26.2}, "RPBE against r²SCAN": {"on_each_member's_sign": {"agree": 4, "disagree": 0}, "on_each_pair's_order": {"agree": 5, "disagree": 0, "too_close_to_tell": 1}, "mean_difference": 0.0075, "mean_absolute_difference_as_percent_of_the_mean_size": 8.2, "mean_absolute_difference_in_changes_between_members_as_percent_of_their_mean_size": 22.3}}}]}